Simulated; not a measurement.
{"formula": "C7H8S3", "space_group": "P2_12_12_1", "property": "band gap", "method": {"name": "HSE06, without phonons or spin–orbit coupling, but for the values that name the coupling", "program": "dft", "known_error": "In our tests on crystals of molecules or rare-gas atoms, HSE06's gap was 2 to 4.6 eV narrower than our G₀W₀'s and 3.8 narrower than one measured band gap, though 0.3 above one edge of absorption."}, "notes": ["HSE06's band edges were sought on its k-mesh, at points where the ground state's bands lie at or near their edges, and where its own levels pointed to a narrower gap. So a place that symmetry doesn't fix is usually taken from those bands, and is only rough.", "Coordinates of k are in the reciprocal axes of the conventional cell."], "values": {"band_gap_eV": 4.42, "gap_type": "indirect, but nearly direct", "valence_top_at": "near k = (0.26, 0, 0)", "conduction_bottom_at": "Γ", "least_direct_gap_eV": 4.43, "least_direct_gap_at": "Γ", "band_gap_with_spin_orbit_eV": 4.42}, "structure": {"cell": {"a": 7.995, "b": 8.131, "c": 12.256}, "sites": [["C", "4a", 0.0267, 0.1947, 0.2573], ["C", "4a", 0.0996, 0.4988, 0.8165], ["C", "4a", 0.1462, 0.0886, 0.0736], ["C", "4a", 0.1571, 0.2099, 0.1677], ["C", "4a", 0.1958, 0.5281, 0.4511], ["C", "4a", 0.2113, 0.5998, 0.992], ["C", "4a", 0.2386, 0.4132, 0.8494], ["H", "4a", 0.0199, 0.0702, 0.2906], ["H", "4a", 0.0291, 0.4837, 0.7419], ["H", "4a", 0.0607, 0.2765, 0.3246], ["H", "4a", 0.1455, 0.9613, 0.1022], ["H", "4a", 0.156, 0.3353, 0.1355], ["H", "4a", 0.2202, 0.8079, 0.706], ["H", "4a", 0.232, 0.6661, 0.0673], ["H", "4a", 0.2437, 0.8966, 0.5215], ["S", "4a", 0.0264, 0.6148, 0.5214], ["S", "4a", 0.0457, 0.6466, 0.9093], ["S", "4a", 0.1854, 0.7585, 0.2789]], "relaxed_in": "r²SCAN+rVV10", "starting_structure": "a measured one from the Crystallography Open Database"}, "ground_state": {"method": "r²SCAN+rVV10", "program": "dft", "energy_above_hull_meV_per_atom": 146, "band_gap_eV": 3.57, "magnetic_order": "none"}, "notes_on_the_results": {"notes": ["At their nearest, the two edges' k-points lie 0.20 Å⁻¹ apart.", "Spin–orbit coupling doesn't change the gap in r²SCAN on this structure, and so is taken not to change HSE06's."]}, "run_times": {"this_property": ["HSE06 single point with band energies (72 atoms, 8 k-points, bands at 5 k-points): 40 s on 32 vCPUs (Intel Xeon).", "r²SCAN single point, 2 runs (72 atoms): 13 s (18 k-points) and 31 s (75 k-points) on 16 vCPUs (AMD EPYC).", "r²SCAN single point with band energies, 2 runs (72 atoms, 18 k-points): 19 s (bands at 11 k-points) and 45 s (bands at 48 k-points) on 16 vCPUs (AMD EPYC).", "r²SCAN+SOC single point with band energies (72 atoms, 18 k-points, with a search for the band edges over many further k-points): 3.5 min on 16 vCPUs (AMD EPYC).", "Together these used 1.8 vCPU-hours.", "Of these, the runs added for a study of the band edges with spin–orbit coupling (methods run: r²SCAN, r²SCAN+SOC) used 84 vCPU-minutes.", "A calculation may also rest on runs that weren't added for it."]}}